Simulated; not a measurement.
{"formula": "KNaHfS3", "space_group": "C2/m", "property": "Bader charges", "method": {"name": "r²SCAN, with Bader's analysis of the density", "program": "our DFT code", "known_error": "In our tests on over 100 crystals, our DFT code's and VASP's mean charges of an element differed by 0.01 e in the median, and by about 0.3 e at most, in perchlorates, where our DFT code's match a calculation with all the electrons."}, "notes": ["A Bader charge is not an oxidation state: in a salt it's usually smaller, and in an alloy it also counts how the atoms share the space.", "Our own script averages the atoms' charges, and gives any maximum of the density on a bond between two like atoms of a non-metal or metalloid to those atoms.", "The values leave out spin–orbit coupling.", "The remaining notes are on the crystal's structure and ground state.", "The gap in r²SCAN is typically 20 to 30% too narrow, by our tests."], "structure": {"cell": {"a": 6.768, "b": 11.555, "c": 7.348, "beta": 106.55}, "sites": [["K", "4g", 0, 0.3451, 0], ["Na", "2a", 0, 0, 0], ["Na", "2d", 0, 0.5, 0.5], ["Hf", "4h", 0, 0.1685, 0.5], ["S", "4i", 0.1884, 0, 0.7077], ["S", "8j", 0.2471, 0.32, 0.7014]], "relaxed_in": "r²SCAN", "starting_structure": "a calculated one from the Open Quantum Materials Database"}, "values": {"mean_charges_e": {"K": 0.8, "Na": 0.86, "Hf": 2.29, "S": -1.32}, "mean_basin_volumes_Å3": {"K": 19.7, "Na": 9.6, "Hf": 12.5, "S": 31.9}}, "ground_state": {"method": "r²SCAN", "program": "our DFT code", "energy_above_hull_meV_per_atom": 10, "magnetic_order": "none"}, "run_times": {"this_property": ["Our DFT code, r²SCAN single point with Bader charges (12 atoms, 180 k-points): 7 s on 16 vCPUs (AMD EPYC)."]}}